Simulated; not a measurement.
{"formula": "RhSn", "space_group": "P6/mmm", "property": "Bader charges", "method": {"name": "r²SCAN, with Bader's analysis of the density", "program": "our DFT code", "known_error": "In our tests on over 100 crystals, our DFT code's and VASP's mean charges of an element differed by 0.01 e in the median, and by about 0.3 e at most, in perchlorates, where our DFT code's match a calculation with all the electrons."}, "notes": ["A Bader charge is not an oxidation state: in a salt it's usually smaller, and in an alloy it also counts how the atoms share the space.", "Our own script averages the atoms' charges, and gives any maximum of the density on a bond between two like atoms of a non-metal or metalloid to those atoms.", "Electrons between the atoms, as in an electride, count as an atom's unless the density has a maximum there.", "The values leave out spin–orbit coupling."], "caution": "The crystal's structure or ground state is in some doubt; see the notes after the results.", "structure": {"cell": {"a": 5.583, "c": 4.311}, "sites": [["Rh", "3f", 0.5, 0, 0], ["Sn", "1a", 0, 0, 0], ["Sn", "2d", "1/3", "2/3", 0.5]], "relaxed_in": "r²SCAN", "starting_structure": "a calculated one from the Alexandria database"}, "values": {"mean_charges_e": {"Rh": -0.63, "Sn": 0.63}, "mean_basin_volumes_Å3": {"Rh": 18.0, "Sn": 20.8}}, "ground_state": {"method": "r²SCAN", "program": "our DFT code", "energy_above_hull_meV_per_atom": 18, "magnetic_order": "none"}, "notes_on_the_results": {"notes": ["The remaining notes are on the crystal's structure and ground state.", "The crystal lies 18 meV per atom above another structure of this formula, one built by analogy with a form of RhGe, in space group Pnma."]}, "run_times": {"this_property": ["Our DFT code, r²SCAN single point with Bader charges (6 atoms, 972 k-points): 24 s on 4 vCPUs (Intel Xeon)."]}}